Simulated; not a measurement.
{"formula": "MnNiRh6", "space_group": "P4/mmm", "property": "electric field gradients and quadrupole couplings", "method": {"name": "r²SCAN", "program": "our DFT code", "known_error": "In our tests on 74 crystals, none a known magnet or with a U, 83 quadrupole couplings lay typically 10% from the measured ones, but small ones can be far off, and in four salts with nearly degenerate d orbitals Fe's Mössbauer splittings were mostly 1.6 to 3 times too large."}, "notes": ["The gradients are for atoms at rest. Vzz is the tensor's principal value of largest size. A coupling is the size of eQVzz/h, for the isotope's tabulated quadrupole moment Q (Stone, IAEA, INDC(NDS)-0833, 2021). A site's number counts its element's sites in the structure's order.", "The gradient at Ni is less sure than the known error says. In our repeats of gradients over 0.3 × 10²¹ V/m² that passed our other checks, our DFT code's and VASP's sizes differed by over a quarter at 17 of 48 sites of Ni and 12 of 44 of Ir, against 4% of all others.", "The gradients are those of the magnetic state, whose order, uneven filling of the orbitals or slight distortion can give a site a gradient or an asymmetry that the structure's symmetry forbids. Where it makes a site's atoms differ, the largest is given. An NQR line leaves out the hyperfine field of that order, which would split it.", "The remaining notes are on the crystal's structure and ground state.", "r²SCAN can give a metal moments that are too large, or that the real one lacks, and can choose the wrong order."], "caution": "Some of these results are doubtful; see the notes after them.", "structure": {"cell": {"a": 5.334, "c": 3.765}, "sites": [["Mn", "1a", 0, 0, 0], ["Ni", "1c", 0.5, 0.5, 0], ["Rh", "2f", 0, 0.5, 0], ["Rh", "4k", 0.2528, 0.2528, 0.5]], "relaxed_in": "r²SCAN", "starting_structure": "a calculated one from the Alexandria database"}, "values": {"sites": {"Mn": {"Vzz_1e21_V_per_m2": -0.49, "asymmetry": 0.0, "Vzz_axis": "along c", "isotope": "55Mn", "quadrupole_coupling_size_MHz": 3.9, "highest_NQR_line_MHz": 1.17}, "Ni": {"Vzz_1e21_V_per_m2": 0.56, "asymmetry": 0.0, "isotope": "61Ni", "quadrupole_coupling_size_MHz": 2.2, "highest_NQR_line_MHz": 1.1}, "Rh1": {"Vzz_1e21_V_per_m2": null}, "Rh2": {"Vzz_1e21_V_per_m2": null}}}, "ground_state": {"method": "r²SCAN", "program": "our DFT code", "energy_above_hull_meV_per_atom": 36, "magnetic_order": "antiferromagnetic"}, "notes_on_the_results": {"notes": ["In 10²¹ V/m², Vzz comes out as −0.26 (asymmetry 0.47) at Rh1 and −0.23 (asymmetry 0.42) at Rh2. That isn't given as a value, since it changes much with the k-points.", "By Löwdin's projections, Mn's d orbitals hold 5.50 electrons, and dxy + dx²−y² − (dxz + dyz)/2 − dz² is −0.02, with z along the axis of Vzz. These counts move charge from anions to cations, so they compare only between sites with like neighbours, and to about 0.03 electron. A positive imbalance makes Vzz more positive, but uneven p orbitals, which aren't counted, often outweigh it.", "At Ni, a coarser mesh of k-points may change the gradient by up to a quarter, or by 0.04 × 10²¹ V/m² where it is small."]}, "run_times": {"this_property": ["Our DFT code, r²SCAN single point with electric field gradients, 2 runs (16 atoms, spin-polarised): 26 s (400 k-points) and 45 s (864 k-points) on 16 vCPUs (AMD EPYC).", "Our DFT code, r²SCAN single point (16 atoms, 400 k-points, spin-polarised): 40 s on 16 vCPUs (AMD EPYC).", "Together these used 30 vCPU-minutes."]}}